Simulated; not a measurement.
{"formula": "Ag2CO2Br2", "space_group": "C2/m", "property": "spin–orbit splittings at the band edges", "method": {"name": "r²SCAN with spin–orbit coupling", "program": "dft", "known_error": "In our tests on 11 semiconductors with no atom heavier than tellurium, r²SCAN's split-off energies were typically 5% under the measured ones (in Carrier and Wei, arXiv:cond-mat/0403409), while its gaps are usually too narrow, and its spin splittings have had only one test against measurement (Sakano et al., arXiv:1205.3005)."}, "notes": ["The bands, and so the gap, were made self-consistent with spin–orbit coupling, with no atom moved.", "The crystal has an inversion, which with time reversal keeps every level twofold, so no band's spins are split.", "The remaining notes are on the crystal's structure and ground state.", "r²SCAN+rVV10 puts Cu's and Ag's filled d levels too high, so such a compound's gap is typically 0.8 to 1.5 eV too narrow, and can close."], "caution": "The crystal's structure or ground state is in some doubt; see the notes after the results.", "structure": {"cell": {"a": 7.891, "b": 4.152, "c": 9.484, "beta": 99.16}, "sites": [["Ag", "4i", 0.3252, 0, 0.4069], ["C", "2a", 0, 0, 0], ["O", "4i", 0.1245, 0, 0.9492], ["Br", "4i", 0.3801, 0, 0.7032]], "relaxed_in": "r²SCAN+rVV10", "starting_structure": "a calculated one from the Alexandria database"}, "values": {"r²SCAN_gap_without_the_coupling_eV": 2.14, "r²SCAN_gap_with_the_coupling_eV": 2.05, "valence_top_at": "Γ", "conduction_bottom_at": "Γ", "valence_spin_splitting_meV": 0, "valence_spin_splitting_coefficient_α_eV_Å": 0, "conduction_spin_splitting_meV": 0, "conduction_spin_splitting_coefficient_α_eV_Å": 0}, "ground_state": {"method": "r²SCAN+rVV10", "program": "dft", "energy_above_hull_meV_per_atom": 70, "magnetic_order": "none"}, "notes_on_the_results": {"notes": ["Without the coupling, neither edge is a threefold level that lies clear of the other bands, so no split-off energy is given.", "The remaining notes are on the crystal's structure and ground state.", "The crystal's relaxation moved far from the starting structure."]}, "run_times": {"this_property": ["r²SCAN single point, 2 runs (7 atoms): 8 s (72 k-points) and 14 s (288 k-points) on 4 vCPUs (Intel Xeon).", "r²SCAN single point with band energies, 2 runs (7 atoms, 72 k-points): 6 s (bands at 5 k-points) and 13 s (bands at 112 k-points) on 4 vCPUs (Intel Xeon).", "r²SCAN+SOC single point with band energies (7 atoms, 72 k-points, with a search for the band edges over many further k-points): 13 s on 16 vCPUs (Intel Xeon).", "Together these used 6.2 vCPU-minutes."]}}